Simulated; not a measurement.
{"formula": "Ta2PtAl", "space_group": "P4mm", "property": "Bader charges", "method": {"name": "r²SCAN, with Bader's analysis of the density", "program": "our DFT code", "known_error": "In our tests on over 100 crystals, our DFT code's and VASP's mean charges of an element differed by 0.01 e in the median, and by about 0.3 e at most, in perchlorates, where our DFT code's match a calculation with all the electrons."}, "notes": ["Sites are numbered by element in the order of the structure's list, and are given only where an element's atoms differ by 0.05 e or more.", "A Bader charge is not an oxidation state: in a salt it's usually smaller, and in an alloy it also counts how the atoms share the space.", "Our own script averages the atoms' charges, and gives any maximum of the density on a bond between two like atoms of a non-metal or metalloid to those atoms.", "Electrons between the atoms, as in an electride, count as an atom's unless the density has a maximum there.", "The values leave out spin–orbit coupling."], "values": {"mean_charges_e": {"Ta": 0.21, "Pt": -1.72, "Al": 1.3}, "charges_of_unlike_sites_e": {"Ta1": -0.14, "Ta2": 0.56}, "mean_basin_volumes_Å3": {"Ta": 17.7, "Pt": 21.4, "Al": 8.4}}, "structure": {"cell": {"a": 2.843, "c": 8.043}, "sites": [["Ta", "1a", 0, 0, 0], ["Ta", "1b", 0.5, 0.5, 0.2885], ["Pt", "1a", 0, 0, 0.5427], ["Al", "1b", 0.5, 0.5, 0.7522]], "relaxed_in": "r²SCAN", "starting_structure": "a calculated one from the Alexandria database"}, "ground_state": {"method": "r²SCAN", "program": "our DFT code", "energy_above_hull_meV_per_atom": 112, "magnetic_order": "none"}, "run_times": {"this_property": ["Our DFT code, r²SCAN single point with Bader charges (4 atoms, 3,240 k-points): 46 s on 4 vCPUs (Intel Xeon)."]}}